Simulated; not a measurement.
{"formula": "Sr3Ta6Si4O26", "space_group": "P-62m", "property": "point defect", "of": {"defect": "O vacancy", "site": ["O", "3f", 0.7848, 0, 0]}, "method": {"name": "HSE06 supercell at one k-point, with the atoms held where r²SCAN left them after a search in PBEsol, and corrected for its size", "program": "VASP 6.6.1, with our DFT code for the band gap and the permittivities, and pydefect 0.10.1 for the correction", "known_error": "Seven anion vacancies' levels were 0.5 eV from measured ones on average."}, "notes": ["In such a compound of Ta, HSE06's gap may be too wide as well as too narrow, and the levels' depths err with it.", "The remaining notes are on the crystal's structure and ground state.", "In a wide-gap oxide of Ti, V, Nb, Ta, Mo or W, the gap in r²SCAN is typically 0 to 15% below the measured edge of absorption, by our tests."], "caution": "Some of these results are doubtful; see the notes after them.", "values": {"host_band_gap_eV": 4.71, "stable_charges": null, "transition_levels": [{"charges": "+2/+1", "above_valence_band_eV": null, "below_conduction_band_eV": null}, {"charges": "+1/0", "above_valence_band_eV": null, "below_conduction_band_eV": null}]}, "structure": {"cell": {"a": 8.932, "c": 7.633}, "sites": [["Sr", "3f", 0.3993, 0, 0], ["Ta", "6i", 0.7616, 0, 0.255], ["Si", "4h", "1/3", "2/3", 0.2891], ["O", "2d", "1/3", "2/3", 0.5], ["O", "3f", 0.7848, 0, 0], ["O", "3g", 0.713, 0, 0.5], ["O", "6i", 0.187, 0, 0.2713], ["O", "12l", 0.1774, 0.6868, 0.2061]], "relaxed_in": "r²SCAN", "starting_structure": "a measured one from the Crystallography Open Database"}, "ground_state": {"method": "r²SCAN", "program": "our DFT code", "energy_above_hull_meV_per_atom": 5, "magnetic_order": "none"}, "notes_on_the_results": {"notes": ["Charges from +2 to 0 were calculated, in a supercell of 117 atoms whose images lie 11.7 Å apart. There, at one mean-value k-point, away from Γ, VASP relaxed nine defect structures with PBEsol, and then, with r²SCAN, the best at each charge that the defect held. A relaxation stops, often at its first step in the second functional, once it is predicted to gain under 4 meV more in the first or 8 meV in the second, and that gain is counted. One that runs out of steps may have up to 50 meV left. The size correction (after Kumagai and Oba) uses a static permittivity of 30 to 71 by axis. Of three sites it is on the one that is lowest at a charge of +2, by 0.56 and 4.21 eV in PBEsol. Its other charges were started only there, and on another site its levels may differ. Of the five sites that O has, only three were calculated.", "VASP then ran HSE06 on three of the defect's structures and on the perfect cell, with the atoms held. Those are the states that were stable in r²SCAN or might become so, and the hybrid hasn't tested any other charge. The valence-band top is the perfect cell's highest level, moved by r²SCAN's step from its k-point to the true top, and the gap of 4.7 eV is HSE06's by our DFT code. These values leave out spin–orbit coupling, which narrows the ground state's gap by 0.04 eV.", "As the Fermi level rises through the gap, the defect's charge seems to go from +2 to +1, then 0. (+2/+1) isn't settled: at a charge of +1, the study in r²SCAN, with self-interaction taken out, traps its electron, and the hybrid binds it less than that study does, and by under 0.6 eV if at all, on a structure from that study. Whatever that state's energy, the charges +2 and 0 cross 4.56 eV above the valence-band top and 0.15 eV below the conduction-band bottom. (+1/0) isn't settled: at a charge of +1, the study in r²SCAN, with self-interaction taken out, traps its electron, and the hybrid binds it less than that study does, and by under 0.6 eV if at all, on a structure from that study. The charge of 0 may not be stable at all, since the state at a charge of +1 may lie lower. No negative state was found to be stable in the gap.", "Counting from the valence-band top, the study from r²SCAN's energies, in the same gap, has (+2/+1) at 4.11 eV; (+1/0) not settled. That study's energy at a charge of +1 isn't plain r²SCAN's, whose self-interaction tends to spread a carrier. The trapped electron's energy is taken from its orbital, as calculated in the same structure without that carrier. Not all of that study's levels are settled.", "At a charge of +2, its 2 nearest Ta (at first 1.96 Å away) move about 0.2 Å outwards. At a charge of 0, its 2 nearest Ta (at first 1.96 Å away) move about 0.1 Å inwards.", "With self-interaction taken out, the study in r²SCAN traps an electron 0.60 eV from the conduction-band bottom, at a charge of +1. Methods can differ by half an eV or more on such a carrier, even on one structure.", "No run was made at a negative charge, since the search stops where PBEsol shows no level of the defect's own for more electrons, so such a state isn't ruled out.", "These further numbers aren't settled. A state at a charge of +1 isn't counted, since a carrier is bound less than in r²SCAN with its self-interaction taken out. If it is counted, then by HSE06's own states, at +2, +1 and 0, (+2/+1) lies 0.28 eV below the conduction-band bottom, and (+1/0) lies 0.01 eV below the conduction-band bottom."]}, "run_times": {"this_property": ["Our DFT code, HSE06 single point (39 atoms, 3×3×3 k-mesh): 2.5 min on 16 vCPUs (AMD EPYC).", "Our DFT code, r²SCAN single point with band energies (39 atoms, 4×4×4 k-mesh, bands at 4 k-points): 16 s on 16 vCPUs (AMD EPYC).", "Our DFT code, r²SCAN DFPT Γ-point phonons, permittivity and Born charges with their ground state (39 atoms, 3×3×3 k-mesh, further k-points of its own for the field's response): 2.7 min on 16 vCPUs (AMD EPYC).", "pydefect, finite-size charge corrections, 12 runs: 2 to 7 s each on 4 vCPUs, summing to 46 s.", "Its runs, timed or not, include those on the perfect crystal, and the semilocal search for the defect's structures."]}}